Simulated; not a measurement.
{"formula": "CoIrAl2", "space_group": "Fm-3m", "property": "Mössbauer parameters", "of": {"nucleus": "193Ir"}, "method": {"name": "r²SCAN", "program": "dft", "known_error": "These runs use the DFT code's usual PAW data, as the ground state did."}, "notes": ["The hyperfine field rests on the calculated magnetic order, leaves out its orbital and dipolar parts, which can be as large, and isn't given as a value. It has hardly been tested at this nucleus, and may be several times off.", "Spin–orbit coupling is left out, which can move the gradients at and beside Ir. In our tests it moved some heavy elements' by next to nothing, and Bi's in Bi₂Se₃ by over half.", "The gradients are those of the magnetic state, whose order, uneven filling of the orbitals or slight distortion can give a site a gradient or an asymmetry that the structure's symmetry forbids.", "The remaining notes are on the crystal's structure and ground state.", "r²SCAN can give a metal moments that are too large, or that the real one lacks, and can choose the wrong order."], "values": {"sites": {"Ir": {"isomer_shift_mm_per_s": 0.51, "quadrupole_splitting_mm_per_s": 0.1, "Vzz_1e21_V_per_m2": 0.63, "asymmetry": 0, "Vzz_axis": "along ⟨100⟩", "contact_hyperfine_field_T": null}}}, "structure": {"cell": {"a": 5.865}, "sites": [["Co", "4a", 0, 0, 0], ["Ir", "4b", 0.5, 0.5, 0.5], ["Al", "8c", 0.25, 0.25, 0.25]], "relaxed_in": "r²SCAN", "starting_structure": "a calculated one from the Materials Project"}, "ground_state": {"method": "r²SCAN", "program": "dft", "energy_above_hull_meV_per_atom": 0, "magnetic_order": "antiferromagnetic"}, "notes_on_the_results": {"notes": ["The parameters are for atoms at rest. Velocities are for the γ ray of 73 keV. The splitting has the sign of eQVzz, for the ground level's tabulated quadrupole moment Q of +751 mb (Stone, IAEA, INDC(NDS)-0833, 2021).", "At Ir, a coarser mesh of k-points changes the quadrupole splitting by 0.02 mm/s.", "At Ir the calculation gives a contact hyperfine field of size 10.6 T.", "By Löwdin's projections in the DFT code, Ir's d orbitals hold 8.26 electrons, and dxy + dx²−y² − (dxz + dyz)/2 − dz² is −0.01, with z along the axis of Vzz. These counts move charge from anions to cations, so they compare only between sites with like neighbours, and to about 0.03 electron. A positive imbalance makes Vzz more positive, but uneven p orbitals, which aren't counted, often outweigh it.", "The isomer shift is against Ir metal, from the density at the nucleus by a straight line that is fitted to the measured shifts of 7 sites. So few sites make the known error itself unsure, and five of them are complex ions, which we calculated in salts of our own choice.", "The structure's symmetry would allow no gradient at Ir, but the magnetic order, or a distortion too slight to be shown, breaks that symmetry."]}, "run_times": {"this_property": ["r²SCAN single point with electric field gradients (8 atoms, 3,920 k-points, spin-polarised): 1.7 min on 4 vCPUs (Intel Xeon).", "r²SCAN single point with electric field gradients on a coarser k-mesh as a check (8 atoms, 1,792 k-points, spin-polarised): 39 s on 4 vCPUs (Intel Xeon).", "r²SCAN single point (8 atoms, 2,048 k-points, spin-polarised): 40 s on 16 vCPUs (AMD EPYC).", "Together these used 20 vCPU-minutes."]}}